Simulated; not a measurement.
{"formula": "InPO4", "space_group": "Pnma", "property": "band gap", "method": {"name": "HSE06, without phonons or spin–orbit coupling, but for the values that name the coupling", "program": "dft"}, "notes": ["Coordinates of k are in the reciprocal axes of the conventional cell.", "The remaining notes are on the crystal's structure and ground state.", "A real form can lie above another if it is made at high pressure or temperature. DFT can also misrank two forms, as r²SCAN puts rutile above anatase, and hcp Co above bcc."], "values": {"band_gap_eV": 4.87, "gap_type": "indirect", "valence_top_at": "zone-boundary point k = (0.5, 0, 0.5)", "conduction_bottom_at": "Γ", "least_direct_gap_eV": 5.05, "least_direct_gap_at": "Γ", "band_gap_with_spin_orbit_eV": 4.87}, "measured": ["Measured on InPO4 (orthorhombic, Cmcm): band gap 4.5 eV.", "Measured on InPO4 (Cmcm): band gap 3.8 eV."], "structure": {"cell": {"a": 8.926, "b": 6.923, "c": 4.829}, "sites": [["In", "4a", 0, 0, 0], ["P", "4c", 0.1774, 0.25, 0.4822], ["O", "4c", 0.1219, 0.25, 0.7877], ["O", "4c", 0.3527, 0.25, 0.4611], ["O", "8d", 0.1256, 0.0639, 0.3459]], "relaxed_in": "r²SCAN", "starting_structure": "a calculated one from the Materials Project"}, "ground_state": {"method": "r²SCAN", "program": "dft", "energy_above_hull_meV_per_atom": 6, "band_gap_eV": 3.74, "magnetic_order": "none"}, "notes_on_the_results": {"notes": ["Spin–orbit coupling doesn't change the gap in r²SCAN on this structure, and so is taken not to change HSE06's.", "The remaining notes are on the crystal's structure and ground state.", "The crystal lies 6 meV per atom above another structure of this formula, a measured one (COD 2310636) in space group Cmcm."], "on_the_method": {"known_error": "In our tests on crystals other than halides to which it gave 4 to 6 eV, HSE06 missed 14 measured band gaps by 0.4 eV on average, nearly always too narrow, and 28 edges of absorption by as much, either way."}}, "run_times": {"this_property": ["HSE06 single point with band energies (24 atoms, 24 k-points, bands at 2 k-points): 28 s on 16 vCPUs (AMD EPYC).", "r²SCAN+SOC single point with band energies (24 atoms, 36 k-points, with a search for the band edges over many further k-points): 13 s on 16 vCPUs (AMD EPYC).", "Together these used 11 vCPU-minutes.", "Of these, the runs added for a study of the band edges with spin–orbit coupling (methods run: r²SCAN+SOC) used 3.5 vCPU-minutes.", "A calculation may also rest on runs that weren't added for it."]}}